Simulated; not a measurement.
{"formula": "Mn4Co3Pt", "space_group": "Pmmm", "property": "plasma frequency and Fermi velocity", "method": {"name": "r²SCAN", "program": "The DFT code and BoltzTraP2 26.3.1", "known_error": "In our tests on 28 metals, its plasma frequencies missed the measured ones by 13% in the median and were mostly too high, most of all in the magnets Fe and FeSn, at 1.7 and 2.6 times the measured."}, "notes": ["BoltzTraP2 interpolated the bands from 6256 irreducible k-points. The sums over the Fermi surface are at 300 K, without spin–orbit coupling. The plasma frequency is Drude's, unscreened. All electrons are taken to have one mean free path λ, which isn't calculated. Correlations that make electrons heavier are left out.", "These are the figures of the magnetic order that is given, and can change much with that order.", "The remaining notes are on the crystal's structure and ground state.", "r²SCAN puts the magnetic metals Cr, Fe and Co too low in energy beside many of their compounds, so one that has been made can seem unstable, most of all where that element is among its competing phases.", "r²SCAN can give a metal moments that are too large, or that the real one lacks, and can choose the wrong order.", "r²SCAN's large moments on Mn made several metals' volumes over 5% too large in our tests."], "structure": {"cell": {"a": 2.916, "b": 4.15, "c": 8.231}, "sites": [["Mn", "1a", 0, 0, 0], ["Mn", "1c", 0, 0, 0.5], ["Mn", "2r", 0, 0.5, 0.2345], ["Co", "1f", 0.5, 0.5, 0], ["Co", "2s", 0.5, 0, 0.2473], ["Pt", "1h", 0.5, 0.5, 0.5]], "relaxed_in": "r²SCAN", "starting_structure": "a calculated one from the Alexandria database"}, "values": {"plasma_frequency_eV": 4.42, "rms_fermi_velocity_1e5_m_per_s": 3.5, "resistivity_times_mean_free_path_1e-16_ohm_m2": 10.2, "lowest_plasma_frequency_eV": 4.28, "highest_plasma_frequency_eV": 4.57, "resistivity_times_mean_free_path_along_best_axis_1e-16_ohm_m2": 9.62, "resistivity_times_mean_free_path_along_worst_axis_1e-16_ohm_m2": 10.5, "spin_polarisation_of_current_percent": 86}, "ground_state": {"method": "r²SCAN", "program": "dft", "energy_above_hull_meV_per_atom": 85, "magnetic_order": "ferromagnetic"}, "notes_on_the_results": {"notes": ["The plasma frequency is 4.57 eV along a, 4.40 along c and 4.28 along b, with a root mean square of 4.42.", "The resistivity times λ is 9.62 × 10⁻¹⁶ Ω m² along a, 10.5 along c and 10.5 along b, with a harmonic mean of 10.2.", "The mean plasma frequency is 4.26 eV for the majority spin and 1.16 eV for the minority spin, which add in squares. In these sums the two spins have 0.70 and 0.06 states per eV and atom, with root-mean-square velocities of 3.51 and 3.41 × 10⁵ m/s. With one relaxation time, the current's spin polarisation is 86%, in favour of the majority spin."]}, "run_times": {"this_property": ["r²SCAN single point with band energies, 28 runs (8 atoms, 864 k-points, spin-polarised): from 14 s (bands at 447 k-points) to 29 s (bands at 320 k-points) on 16 vCPUs (AMD EPYC), summing to 10 min.", "BoltzTraP2, band interpolation and Boltzmann transport, 4 runs (8 atoms): from 15 s (15 bands, 138 irreducible k-points) to 45 s (18 bands, 2,280 irreducible k-points) on 4 vCPUs (Intel Xeon), summing to 1.8 min.", "BoltzTraP2, band interpolation and Boltzmann transport (8 atoms, 18 bands, 6,256 irreducible k-points): 4.5 min on 32 vCPUs (AMD EPYC).", "Together these used 5.2 vCPU-hours."]}}